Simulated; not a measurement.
{"formula": "KMgFe2Cl8", "space_group": "C2/m", "property": "Mössbauer parameters", "of": {"nucleus": "57Fe"}, "method": {"name": "r²SCAN+rVV10", "program": "dft", "known_error": ""}, "notes": ["The parameters are for atoms at rest. Velocities are for the γ ray of 14.41 keV. They are calculated without the U, on the structure and in the magnetic order that r²SCAN+U+rVV10 gave. The splitting has the sign of eQVzz, for the excited level's tabulated quadrupole moment Q of +160 mb (Stone, IAEA, INDC(NDS)-0833, 2021).", "The isomer shift is against α-iron, at room temperature, from the density at the nucleus by a straight line that is fitted to the measured shifts of 37 sites. It puts iron(III) oxides about 0.1 mm/s too high, and high-spin iron(II) salts as much too low. A negative field opposes the moment. The field isn't given as a value for a crystal with a gap, or with O, S, F, Cl or Br, since in high-spin iron(III) salts the functional gives only about 55% of the measured one, and in high-spin iron(II) salts the orbital and dipolar parts, which are left out, can cancel most of it.", "The gradients are those of the magnetic state, whose order, uneven filling of the orbitals or slight distortion can give a site a gradient or an asymmetry that the structure's symmetry forbids.", "The remaining notes are on the crystal's structure and ground state.", "r²SCAN+U+rVV10 can choose the wrong magnetic order, or give one to a crystal that really has none."], "caution": "The crystal's structure or ground state is in some doubt; see the notes after the results.", "values": {"sites": {"Fe": {"isomer_shift_mm_per_s": 0.56, "quadrupole_splitting_mm_per_s": -1.12, "Vzz_1e21_V_per_m2": -6.71, "asymmetry": 0.1, "Vzz_axis": "along a", "contact_hyperfine_field_T": null, "spin_moment_in_atomic_sphere_μB": 3.63}}}, "structure": {"cell": {"a": 9.974, "b": 7.11, "c": 8.897, "beta": 96.87}, "sites": [["K", "2a", 0, 0, 0], ["Mg", "2c", 0, 0, 0.5], ["Fe", "4i", 0.3853, 0, 0.7164], ["Cl", "4i", 0.2469, 0, 0.496], ["Cl", "4i", 0.3125, 0, 0.9416], ["Cl", "8j", 0.0241, 0.243, 0.7071]], "relaxed_in": "r²SCAN+U+rVV10 (U = 2.5 eV on Fe)", "starting_structure": "a calculated one from the Alexandria database"}, "ground_state": {"method": "r²SCAN+U+rVV10", "program": "dft", "energy_above_hull_meV_per_atom": 88, "magnetic_order": "ferromagnetic", "kind_of_order_is_decided_in_this_method": false}, "notes_on_the_results": {"notes": ["At Fe the calculation gives a contact hyperfine field of −17.0 T.", "By Löwdin's projections, Fe's d orbitals hold 6.16 electrons, and dxy + dx²−y² − (dxz + dyz)/2 − dz² is −0.35, with z along the axis of Vzz. These counts move charge from anions to cations, so they compare only between sites with like neighbours, and to about 0.03 electron. A positive imbalance makes Vzz more positive, but uneven p orbitals, which aren't counted, often outweigh it.", "The remaining notes are on the crystal's structure and ground state.", "The magnetic order is undecided, since the lowest states are too close to rank with confidence.", "The electrons with a U may settle in several states, and this is the lowest that a search found in this cell.", "The ground state's Fermi level lies about 0.1 eV above a gap of about 1.2 eV, with 1 electron between them for every 12 atoms, and less than 0.1 eV below a gap of about 1.6 eV, with 1 hole between them for every 12 atoms.", "The crystal comes out as a metal with its U, which suits insulators: a U favours moments, and an order of charges or orbitals that would open a gap can be missed."]}, "run_times": {"this_property": ["r²SCAN+rVV10 single point (12 atoms, 36 k-points, spin-polarised): 28 s on 4 vCPUs (AMD EPYC).", "r²SCAN+rVV10 single point, 2 runs (12 atoms, 294 k-points, spin-polarised): 33 to 35 s each on 16 vCPUs (AMD EPYC).", "r²SCAN+rVV10 single point with electric field gradients, 2 runs (12 atoms, spin-polarised): 32 s (294 k-points) and 58 s (648 k-points) on 16 vCPUs (AMD EPYC).", "Together these used 44 vCPU-minutes."]}}